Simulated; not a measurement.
{"formula": "Bi2MnTe4", "space_group": "R-3m", "property": "the optical frequencies, with the atoms that move in each", "method": {"name": "lattice dynamics at Γ, starting from the crystal as relaxed in optB86b-vdW", "program": "VASP 6.6.1", "run_in": "optB86b-vdW", "as_run": ["VASP calculated the vibrations at Γ from displacements in optB86b-vdW, for the relaxed crystal, in its magnetic order and averaged over that order's domains."], "in_general": "The harmonic frequencies at the zone centre of the primitive cell are calculated in the ground state's own method and magnetic order, for a metal or an insulator. They leave out the longitudinal shift, anharmonicity and the rest of the zone, so they can't show that a crystal is stable. Against 15 or more crystals' measurements, r²SCAN's and HSE06's highest frequency was typically 2 or 3% off, more if soft. Our DFT code gives the force constants, or VASP the forces on displaced atoms, from which our own scripts take them. The scripts impose the crystal's symmetry and the acoustic sum rule, and find the modes."}, "notes": ["VASP calculated the vibrations at Γ from displacements in optB86b-vdW, for the relaxed crystal, in its magnetic order and averaged over that order's domains."], "values": {"lowest_optical_vibration_at_Γ_in_cm⁻¹": 30, "highest_vibration_at_Γ_without_the_longitudinal_shift_in_cm⁻¹": 147}, "structure": {"cell": {"a": 4.314, "c": 41.006}, "sites": [["Bi", "6c", 0, 0, 0.4224], ["Mn", "3a", 0, 0, 0], ["Te", "6c", 0, 0, 0.1321], ["Te", "6c", 0, 0, 0.2968]], "relaxed_in": "optB86b-vdW", "starting_structure": "a measured one from the Crystallography Open Database"}, "notes_on_the_results": {"notes": ["Optical vibrations at Γ in cm⁻¹, each with the element that has the largest share of its kinetic energy: 30 (×2, 68% Bi), 46 (53% Bi), 54 (×2, 56% Te), 74 (×2, 88% Te), 81 (80% Te), 93 (×2, 62% Te), 106 (×2, 80% Te), 113 (100% Te), 125 (×2, 66% Mn), 126 (57% Mn), 145 (54% Te), 147 (36% Te). In a polar crystal these are the transverse frequencies.", "Each element's frequency in cm⁻¹, if one of its atoms moved in every primitive cell, all in step, with the other atoms held, as a root mean square over sites and directions: Bi 75, Mn 116 and Te 89. The root mean square of all the frequencies at Γ, with the three acoustic ones as zero, is 90 cm⁻¹."]}, "run_times": {"this_calculation": ["VASP, optB86b-vdW forces in one displaced cell for Γ phonons, 14 runs (14 atoms, 100 k-points, spin-polarised): 7.9 to 16 min each on 16 vCPUs, summing to 3.0 h."]}}